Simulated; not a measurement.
{"formula": "MgNiCoO4", "space_group": "Imma", "property": "magnetic ground state among collinear orders", "method": {"name": "r²SCAN+U (U = 2.4 eV on Ni and 2.3 eV on Co)", "program": "dft", "known_error": "On oxides and halides with a U in our tests, it told rightly whether a magnet has a net moment or is an antiferromagnet in 158 of 184, missed measured ordered moments by 0.3 μB on average, and gave an order to 10 of 11 that really have none. Its competing phases and elements may have used any of our builds. Put on one zero, their energies agreed within 0.13 meV per atom in nine of ten, but about one magnetic run in fifty ended in another state."}, "notes": ["The moments are spins alone, and a site's is that within a sphere whose radius is about 0.4 of its atom's shortest bond.", "A label such as O1 counts that element's sites, in the structure's order.", "The polarisation is averaged over about 0.1 eV."], "caution": "Some of these results are doubtful; see the notes after them.", "values": {"magnetic_order": "ferromagnetic", "kind_of_order_is_decided_in_this_method": true, "net_moment_μB_per_formula_unit": 1.0, "magnetisation_T": 0.17, "site_moments_μB": {"Ni": 1.05, "Co": -0.05, "O1": 0.07, "O2": -0.09}, "spin_polarisation_at_fermi_level_percent": 100, "whole_band_gap_of_the_insulating_spin_eV": 2.43, "list_of_orders": [{"order": "parallel spins", "energy_meV_per_magnetic_atom": 0}, {"order": "spins opposed in none of the Ni–Ni pairs at 2.85 Å and half at 5.06 Å", "energy_meV_per_magnetic_atom": 10.3}, {"order": "no moments", "energy_meV_per_magnetic_atom": 753}, {"order": "Co opposed to Ni (spins opposed in none of the Ni–Ni pairs at 2.85 Å, none of the Co–Co pairs at 2.85 Å, all of the Co–Ni pairs at 2.90 Å and none of the Ni–Ni pairs at 5.06 Å) (3.0 μB on Co)", "energy_meV_per_magnetic_atom": 1021}, {"order": "spins opposed in all of the Ni–Ni pairs at 2.85 Å, all of the Co–Co pairs at 2.85 Å, half of the Co–Ni pairs at 2.90 Å and all of the Ni–Ni pairs at 5.06 Å (2.9 μB on Co)", "energy_meV_per_magnetic_atom": 1051}]}, "structure": {"cell": {"a": 5.706, "b": 5.692, "c": 8.359}, "sites": [["Mg", "4e", 0, 0.25, 0.6187], ["Ni", "4a", 0, 0, 0], ["Co", "4c", 0.25, 0.25, 0.25], ["O", "8h", 0, 0.0264, 0.2476], ["O", "8i", 0.2221, 0.25, 0.022]], "relaxed_in": "r²SCAN+U (U = 2.4 eV on Ni and 2.3 eV on Co)", "starting_structure": "a calculated one from the Alexandria database"}, "ground_state": {"method": "r²SCAN+U", "program": "dft", "energy_above_hull_meV_per_atom": 28}, "notes_on_the_results": {"notes": ["By their coarse meshes of k-points, the list's energies can be several meV off.", "This is the lowest state found from 18 collinear starts. The list's distances and energies, per Ni, are from rougher runs with fewer k-points, on the structure relaxed from parallel spins. The list leaves out further states, from +1017 up.", "The electrons with a U may settle in several states, and this is the lowest that a search found in this cell. A run that starts from free atoms' orbitals, with high parallel spins, ends instead in another metallic state with moments of 2.6 μB. That lies 125 meV per atom above the lowest state that a search of the orbitals finds, with both on a starting guess that a learned potential had relaxed and DFT hadn't.", "It is a half-metal, with its gap in the minority spin.", "The crystal comes out as a metal with its U, which suits insulators: a U favours moments, and an order of charges or orbitals that would open a gap can be missed."]}}